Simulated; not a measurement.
{"formula": "CaY6Se8", "space_group": "Fm-3m", "property": "electric field gradients and quadrupole couplings", "method": {"name": "r²SCAN+rVV10", "program": "dft", "known_error": "In our tests on 74 crystals, 83 quadrupole couplings of various elements lay typically 10% from the measured ones, and within 25% four times in five, though small ones can be far off."}, "notes": ["The gradients are for atoms at rest. Vzz is the tensor's principal value of largest size. A site's number counts its element's sites in the structure's order."], "caution": "Some of these results are doubtful; see the notes after them.", "values": {"sites": {"Ca": {"Vzz_1e21_V_per_m2": 0.0}, "Y": {"Vzz_1e21_V_per_m2": 0.8, "asymmetry": 0.64}, "Se1": {"Vzz_1e21_V_per_m2": 0.0}, "Se2": {"Vzz_1e21_V_per_m2": -5.23, "asymmetry": 0.0, "Vzz_axis": "along ⟨100⟩ (towards a neighbouring Ca)"}}}, "structure": {"cell": {"a": 11.459}, "sites": [["Ca", "4a", 0, 0, 0], ["Y", "24d", 0, 0.25, 0.25], ["Se", "8c", 0.25, 0.25, 0.25], ["Se", "24e", 0.2537, 0, 0]], "relaxed_in": "r²SCAN+rVV10", "starting_structure": "a calculated one from the Alexandria database"}, "ground_state": {"method": "r²SCAN+rVV10", "program": "dft", "energy_above_hull_meV_per_atom": 14, "magnetic_order": "none"}, "notes_on_the_results": {"notes": ["By Löwdin's projections, Se2's p orbital along the axis of Vzz holds 1.63 electrons, and the two across it 1.56 each on average. These counts move charge from anions to cations, so they compare only between sites with like neighbours, and to about 0.03 electron. In our tests an imbalance of under 0.2 electron followed the gradient poorly.", "At Y, a coarser mesh of k-points may change the gradient by up to a quarter, or by 0.04 × 10²¹ V/m² where it is small."]}, "run_times": {"this_property": ["r²SCAN+rVV10 single point with electric field gradients (15 atoms, 8×8×8 k-mesh): 13 s on 16 vCPUs (AMD EPYC).", "r²SCAN+rVV10 single point with electric field gradients (15 atoms, 6×6×6 k-mesh): 23 s on 4 vCPUs (AMD EPYC).", "r²SCAN+rVV10 single point (15 atoms, 6×6×6 k-mesh): 33 s on 4 vCPUs (AMD EPYC).", "Together these used 7.2 vCPU-minutes."]}}